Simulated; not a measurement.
{"defect": "one of the stack's own Si–Si bonds", "passivant": "NH", "place": "1.0 Å into the Si from interface 1, Si(001) under Si₄O₅N₂", "stack": "Si₄O₅N₂ on Si(001)", "series": ["the passivants of one bond (at Si109–Si110, one of the stack's own Si–Si bonds) in a stack of Si₄O₅N₂ on Si(001), by the passivant"], "model": "The clean cell has 236 atoms and is 11.5 × 11.5 Å in the plane. It repeats 18 Å of Si and 11 Å of amorphous Si₄O₅N₂, with no vacuum. In the plane the Si has r²SCAN's lattice constant (a = 5.444 Å). The film is one small, fully bonded network of about 2.4 g/cm³, which stands in for the glass. The channel's atoms with one, two and three bonds to O or N number 4, 4 and 1 at interface 1, and 4, 5 and 3 at interface 2. The cell is one of 48 networks that were annealed by switching bonds under a model of springs, with six H atoms on chosen sorts of site. The learned potential PET-MAD relaxed the lowest, and r²SCAN chose among eight for a low energy, a clean gap, a small field in the channel and a usual density. The cell was aged until 47 anneals and pushes with PET-MAD proposed nothing that r²SCAN put 0.01 eV lower. r²SCAN then relaxed its atoms and its period. A real interface has many local structures, and this is only one.", "method": "Plane-wave PAW DFT in our DFT code, with waves that fade out about a cutoff of 510 eV and end at 561, the one k-point (¼, ¼, ¼) and 0.01 eV of Gaussian smearing. The meta-GGA r²SCAN and the screened hybrid HSE06 each relaxed all the atoms, at a fixed lattice. The learned potential PET-MAD, which knows no charge, relaxed 44 starts of the bare defect and 54 with the passivant, and proposed their forms. Rough neutral single points, and then the relaxed states' orbitals, suggested which charges could be stable with the Fermi level between about -1.6 and 2.7 eV on HSE06's scale below. No charge past ±4 was tried, nor past ±2 in a cell that differs from the clean one only by an O atom or an added H. r²SCAN relaxed the likeliest forms, and any that were built by rule, with the charge +2, +1 or 0 when bare and 0 with the passivant. In each charge that the bare defect or the passivated one held, it also relaxed any new form among the lowest two that another learned potential found from those forms and 32 or more distortions. For the bare and the passivated defect that search had two rounds, whose starts and forms are counted together, repeats included. The second had more and other distortions, and handed up to twice as many forms to r²SCAN. HSE06 relaxed the lowest of them, and further starts. Each charge's lowest state was then solved again with a free spin and a search for lower electronic states. A charge counts only if it stays at the defect, and its periodic images are removed by this study's own solution of Komsa and Pasquarello's model for layered dielectrics. The single points are only of the charges that HSE06 holds. So small a cell can't show a shallow level. A layer's band edges are calculated apart, in the same functional on a k-mesh, and lined up by the potential at its inner atoms. They are the bulk material's, and lack a thin layer's confinement, though a monolayer's are those of the lone sheet. A crystal's have r²SCAN's shift from spin–orbit coupling, which nothing else has, and a glass's lie in the tails of its bands. No energy has vibrations or temperature.", "known_errors": "Against 10 measured activation energies of H₂'s reaction with dangling bonds and of the H's loss, with zero-point terms, HSE06 was 0.35 eV off on average (16% of their size). That missed our marks, but beat predicting no change between like cases. The others' mean misses were: HISS 0.36 eV (17%), r²SCAN 0.39 eV (18%). At the Si and Ge of a channel, its barriers counted from H₂ in the gas were on average 0.33 eV too low (21%), and its energies to free an H atom 0.48 eV too high (18%). Some of the measured barriers count from H₂ dissolved in the oxide, which could move that first error by 0.1 eV (6%) either way. Those are all in Si, SiGe, SiC or SiO₂, and no other material's, passivant's or step's energy was checked. r²SCAN's anharmonic X–H stretches were on average 2.6% from 12 measured ones, some of them on free surfaces. That failed our check, as it did no better between like cases than predicting no change. Against 10 measured levels of dangling bonds at Si and SiC under SiO₂, HSE06 was 0.58 eV off on average (28% of the gap). That failed our check, as it did no better between like cases than predicting no change. On Si its +1/0 levels were on average 0.31 eV too low (28%), and its 0/−1 levels 0.13 eV too high (12%). On SiC those of a C adatom over a second-layer C, which may not be the measured centre, were 2.01 eV too high (62%). Against 46 measured levels of main-group defects in bulk crystals, placed in the middle of such stacks' channels, HSE06 gave a value for 43, and was 0.13 eV off on average (7% of the gap). That missed our marks, but beat predicting no change between like cases. Against 24 measured levels of transition metals placed likewise, HSE06 was 0.18 eV off on average (13% of the gap). That passed our check. Against 9 measured levels in insulators, which are less surely assigned, HSE06 gave a value for 7, and was 0.54 eV off on average (8% of the insulator's calculated gap), mostly too low. That missed our marks, but beat predicting no change between like cases. Against 36 measured valence offsets at insulators, HSE06 was 0.73 eV off on average (36% of their size), mostly too low. That missed our marks, but beat predicting no change between like cases. HSE06's isotropic hyperfine couplings were a median of 22% from 9 measured ones. That missed our marks, but beat predicting no change between like cases. A 4×4 k-mesh moved r²SCAN's formation energies of seven defects by up to 0.03 eV (about 1%) in a stack on Si that is 12 Å wide, and a Si vacancy's by 0.18 eV (about 5%) in one of 11 Å. The search for forms had one round unless the method says two, and it can miss a lower one, above all in a glass. After one round, a harder search put some charge over 0.1 eV lower in r²SCAN in 18 of 70 random defects, by 0.55 eV on average (19% of those formation energies) and up to 1.3. After two, a third round did so in 8 of 50 others, by 0.47 eV on average (23% of those formation energies) and up to 1.0. A state with fewer than two unpaired electrons had our DFT code's light search for lower electronic states, and its standard one lowered none of 180 such states. In 139 defects, VASP's r²SCAN levels on the same structures differed by 0.02 eV on average (0.8% of the first layer's HSE06 gap). In 73 cases drawn at random, a wider search from another seed found a passivated form over 0.1 eV lower in r²SCAN for 21, by up to 3.44 eV (74% of its binding energy). In 69 cases, VASP's r²SCAN binding energy on the same structures differed by 0.03 eV on average (0.5%).", "notes": ["In each charge the search preferred forms in which each group stays whole. One with other bonds can be lower.", "Bare: At a level outside the gap of Si, one of the two charges would in time give its carrier to those bands. It stays at the defect here, since this thin cell's gap is wider or its own atoms hold it.", "With the passivant: No other charge was run, as no form had an orbital at the defect that could take one in that range. This cell can't show a shallow level."], "conventions": "Edges, levels and orbitals count from each functional's own valence edge of Si, where that layer comes nearest to the bare defect. A built-in field makes that edge vary with depth, which moves any energy that changes the charge. A binding energy is what it takes to remove the passivant, and a reaction energy is negative where passivation gives energy off. An energy at an edge or at mid-gap has the Fermi level there in Si, and each defect in its lowest held charge. Atoms keep their numbers in the clean stack, added ones follow those, and z runs across the layers. Each near atom is at its periodic image nearest the defect, so a bond may cross the cell's edge. An IAO charge is an atom's charge in our DFT code's intrinsic atomic orbitals.", "band_edges_eV": {"HSE06": {"Si": {"valence": 0.0, "conduction": 1.13}, "amorphous Si₄O₅N₂": {"valence": -2.5, "conduction": 3.51}}, "HISS": {"Si": {"valence": 0.0, "conduction": 1.41}, "amorphous Si₄O₅N₂": {"valence": -2.82, "conduction": 4.04}}, "TASK": {"Si": {"valence": 0.0, "conduction": 1.0}, "amorphous Si₄O₅N₂": {"valence": -2.38, "conduction": 4.25}}, "r²SCAN": {"Si": {"valence": 0.0, "conduction": 0.76}, "amorphous Si₄O₅N₂": {"valence": -2.1, "conduction": 2.94}}, "G₀W₀ from HSE06, in the bulk crystal, on HSE06's scale, with no like correction to the defect's levels": {"known_error": "G₀W₀'s edges aren't shown to be better than the hybrids'. It has no vertex terms or vibrations, its gap of Si is 1.41 eV, or 26% over the 1.12 measured at room temperature, and a start from r²SCAN made seven crystals' gaps 6 to 15% narrower.", "Si": {"valence": -0.55, "conduction": 0.86}}}, "binding_energy_eV": {"against a free NH radical": {"with both in charge 0": {"HSE06": 5.24, "HISS": 5.38, "r²SCAN": 5.38}, "at the valence edge": {"HSE06": 5.24, "HISS": 5.38, "r²SCAN": 5.38}, "at mid-gap": {"HSE06": 5.24, "HISS": 5.38, "r²SCAN": 5.38}, "at the conduction edge": {"HSE06": 5.24, "HISS": 5.38, "r²SCAN": 5.38}}}, "reaction_energy_at_mid-gap_eV": {"exchanging atoms with N₂ molecules and H₂ molecules": {"HSE06": -1.77, "HISS": -2.08, "r²SCAN": -1.92}, "from NH₃, giving off H₂": {"HSE06": -0.66, "HISS": -0.85, "r²SCAN": -0.93}}, "effect on the gap of Si": {"bare, it is neutral across the gap; with the passivant, it is neutral across the gap": ["HSE06", "HISS", "r²SCAN"]}, "lowest_held_charges_as_the_Fermi_level_rises_through_that_gap": {"bare": {"HSE06": ["0"], "HISS": ["0"], "TASK": ["0"], "r²SCAN": ["0"]}, "passivated": {"HSE06": ["0"], "HISS": ["0"], "r²SCAN": ["0"]}}, "charge_transition_levels_eV": {"bare": {"+2/0": {"HSE06": -0.66, "HISS": -0.54, "TASK": -1.04, "r²SCAN": -0.81}}, "passivated": "No deep level was found."}, "agreement_of_the_functionals": {"spread_of_the_binding_energy_at_mid-gap": "0.14 eV, or 3% of HSE06's binding energy", "all_give_the_reaction_with_the_elements_one_sign": true, "all_give_one_effect_on_the_gap": true}, "bare_at_mid-gap_in_HSE06": [{"charge": "0", "net_spin_moment_mu_B": 0, "atoms": [{"atom": "Si109", "bonds_angstrom": {"O222": 1.649, "Si105": 2.386, "Si100": 2.439, "Si110": 2.507}, "bond_angles_degrees": [102.0, 105.7, 106.0, 107.1, 116.7, 117.7], "iao_charge": 0.55, "iao_charge_in_the_clean_stack": 0.55}, {"atom": "Si110", "bonds_angstrom": {"O224": 1.648, "Si101": 2.339, "Si102": 2.379, "Si109": 2.507}, "bond_angles_degrees": [102.0, 104.2, 105.6, 110.6, 111.3, 122.6], "iao_charge": 0.55, "iao_charge_in_the_clean_stack": 0.55}], "distances_across_the_defect_angstrom": {"Si109–Si110": 2.51}, "largest_move_of_a_host_atom_angstrom": {"within 5 Å": 0.0, "beyond": 0.01}, "included_correction_for_periodic_images_eV": 0.0}], "passivated_in_HSE06": [{"charge": "0", "net_spin_moment_mu_B": 0, "atoms": [{"atom": "N237", "bonds_angstrom": {"H238": 1.016, "Si110": 1.714, "Si109": 1.722}, "bond_angles_degrees": [106.9, 110.8, 137.5], "iao_charge": -1.02}, {"atom": "H238", "bonds_angstrom": {"N237": 1.016}, "iao_charge": 0.31}, {"atom": "Si109", "bonds_angstrom": {"O222": 1.637, "N237": 1.722, "Si105": 2.361, "Si100": 2.427}, "bond_angles_degrees": [98.7, 105.4, 106.5, 110.3, 112.3, 122.0], "iao_charge": 0.97, "iao_charge_in_the_clean_stack": 0.55}, {"atom": "Si110", "bonds_angstrom": {"O224": 1.64, "N237": 1.714, "Si101": 2.318, "Si102": 2.354}, "bond_angles_degrees": [103.2, 104.4, 106.6, 111.4, 115.4, 115.6], "iao_charge": 0.97, "iao_charge_in_the_clean_stack": 0.55}], "distances_across_the_defect_angstrom": {"Si109–Si110": 3.2}, "new_bonds_angstrom": {"Si109–N237": 1.72, "Si110–N237": 1.71, "N237–H238": 1.02}, "broken_bonds_angstrom": {"Si109–Si110": 3.2}, "largest_move_of_a_host_atom_angstrom": {"within 5 Å": 0.5, "beyond": 0.11}, "included_correction_for_periodic_images_eV": 0.0, "near_atoms_angstrom": {"N237": [-0.1, 0.02, 0.1], "H238": [0.52, 0.04, 0.91], "Si109": [-0.17, -1.63, -0.41], "Si110": [-0.24, 1.57, -0.61], "O222": [0.16, -2.35, 1.02], "O224": [-0.57, 2.61, 0.61], "Si102": [1.84, 1.87, -1.67], "Si105": [1.72, -1.94, -1.78], "O231": [-2.46, -0.34, 1.98], "Si101": [-2.1, 1.7, -1.99], "O206": [-0.64, 1.41, 3.0], "Si100": [-2.2, -2.11, -1.65], "Si169": [-0.16, 2.78, 2.17], "Si176": [-1.52, 0.0, 3.25], "Si95": [1.75, -0.01, -3.15], "O191": [-0.59, -1.38, 3.38], "Si180": [-0.01, -2.74, 2.58], "Si92": [-2.13, -0.27, -3.21], "O223": [1.46, 2.98, 2.13], "Si114": [3.7, -1.25, -0.71], "Si111": [3.84, 1.11, -0.55], "H119": [-0.27, -4.06, -0.55], "Si116": [-4.02, 1.39, -0.71]}}], "hydrogen's_vibrations_in_r²SCAN": {"charge": "0", "stretches_with_only_that_bond's_atoms_moving_per_cm": [{"bond": "N237–H238", "length_angstrom": 1.018, "with_H": {"harmonic": 3467, "anharmonic_fundamental": 3319}, "with_D": {"harmonic": 2533, "anharmonic_fundamental": 2454}}]}, "run_times": ["r²SCAN relaxation in our DFT code, 17 runs (236 to 238 atoms): 60 to 326 s each on 16 vCPUs (AMD EPYC, Intel Xeon).", "search of the defect's forms with the learned potential PET-MAD, 4 runs (236 to 238 atoms): 269 to 490 s each on 16 vCPUs (AMD EPYC).", "r²SCAN single point with a search for lower states in our DFT code, 4 runs (236 to 238 atoms): 93 to 426 s each on 16 vCPUs (AMD EPYC, Intel Xeon).", "r²SCAN rough single points on the proposed forms in our DFT code, 3 runs (236 to 238 atoms): 21 to 96 s each on 16 vCPUs (AMD EPYC, Intel Xeon).", "relaxations with a learned potential, and not DFT, 6 runs (236 to 238 atoms): 3 to 14 s each on one shared H100.", "HSE06 relaxation in our DFT code, 2 runs (236 to 238 atoms): 245 to 326 s each on 16 vCPUs (AMD EPYC).", "HSE06 single point with a search for lower states in our DFT code, 3 runs (236 atoms): 27 to 29 s each on one H200.", "HSE06 relaxation in our DFT code, 3 runs (236 atoms): 20 to 39 s each on one H200.", "HISS single point with a search for lower states in our DFT code, 3 runs (236 atoms): 41 to 48 s each on one H200.", "TASK single point with a search for lower states in our DFT code, 3 runs (236 atoms): 90 to 358 s each on 16 vCPUs (AMD EPYC, Intel Xeon).", "HSE06 single point with a search for lower states in our DFT code (238 atoms): 1,551 s on 32 vCPUs (Intel Xeon).", "HISS single point with a search for lower states in our DFT code (238 atoms): 62 s on one H100.", "r²SCAN displacements of hydrogen in our DFT code (238 atoms): 584 s on 16 vCPUs (Intel Xeon)."]}